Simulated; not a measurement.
{"layers_of": "O", "formula": "O", "series": "Only the coverage changes.", "face": "RhAl(110)", "about": "Part of a network of reactions for the thermal atomic layer deposition of RhAl on itself. The slab was cut from the crystal at rev-vdW-DF2's lattice (a = 2.990 Å), and is 6.4 Å thick, with its lowest 50% of atoms held and Al and Rh outermost. In rev-vdW-DF2 it had the lowest surface energy of 8 endings of 5 low-index faces that aren't polar, each in its smallest cell, at chemical potentials midway between those of the film's equilibria with its two neighbouring solids. In rev-vdW-DF2's tests of this slab with Cl, CO and an adatom, a finer k-mesh than the energies' moved an energy of adsorption by up to 0.04 eV (2.3%), a wider cell (where the site was the same) by 0.009 eV (0.5%), and more held layers by 0.06 eV (3.7%), where the percentages are of those energies' mean size.", "method": "Plane-wave PAW DFT in our DFT code. rev-vdW-DF2 made the structures and vibrations, from starts that learned potentials proposed, and r²SCAN+rVV10, optB88-vdW and RPBE are single points on those structures. optB88-vdW is close kin to rev-vdW-DF2, so their agreement shows little. RPBE has no dispersion, so it binds large fragments too weakly, to the slab and to each other. A star marks what is adsorbed. Energies are electronic, with no zero-point energy unless they say so. PET-MAD ran with D3 dispersion. The slab is Al32Rh32, with its lowest 32 atoms held, in a cell of 1.01 nm² by 22.5 Å, with a dipole correction. Its k-mesh is 2×2 shifted for structures and 3×3 for energies, which are extrapolated from a Gaussian smearing of 0.2 eV. Each energy had a search for lower electronic states. rev-vdW-DF2's also tested for a magnet, and the other methods have spin only where it found one. Each layer is the lowest that was found with every copy whole and touching the slab, and with no atom of the slab over about 1.8 Å from its site. It has to repeat with the cell, so an order that doesn't fit is missed. Copies may not come within bonding distance, of about 1.25 single bonds, except by metal, Si or B atoms, or as bare P. Nothing here tests a layer against breaking up, or against a compound of the film.", "known_errors": ["Against 9 binding energies of H, O and small molecules on Ru, Rh and Ir, derived from measurements, the mean absolute error was 0.33 eV (29% of the mean size) in rev-vdW-DF2, 0.49 (43%) in r²SCAN+rVV10, 0.33 (29%) in optB88-vdW and 0.29 (25%) in RPBE. In rev-vdW-DF2, all of them were too strong. RPBE's error is mostly that of NH₃ and two alkanes, which it binds too weakly or not at all. In rev-vdW-DF2, 7 differences between them of over 0.2 eV (0.61 on average) were 25% off, and 100% had the right sign. So rev-vdW-DF2 missed our pass mark (0.2 eV and 25%, with differences under 50% off and 85% right in sign). Trends between faces are barely tested. No measured case had a halogen, a precursor or a large ligand, or was on Mo or a compound.", "Against the 7 densest layers seen in vacuum on Ru and Rh, the mean absolute error was 0.10 of a layer (17% of the mean size) in rev-vdW-DF2, 0.14 (23%) in r²SCAN+rVV10, 0.10 (17%) in optB88-vdW and 0.08 (14%) in RPBE. Ours end where one more molecule binds by under 30 kT, partly at assumed temperatures, and Cl's and Br's were 56% and 31% too dense in rev-vdW-DF2, though slow sticking may limit the measured ones. Against 2 measured falls of binding with coverage on Ru, the mean absolute error was 0.18 eV (41% of the mean size) in rev-vdW-DF2, 0.15 (34%) in r²SCAN+rVV10, 0.18 (40%) in optB88-vdW and 0.07 (16%) in RPBE. So rev-vdW-DF2 met our pass mark (20% in the layers, and 0.2 eV and 50% in the falls). No measured case was of a large ligand, or on Mo or a compound.", "For 42 random fragments and faces, a search twice as long from another seed differed by 0.010 eV a copy on average over 216 counts (4% of their mean change with coverage), and 0.24 at worst, where no atom of the slab had moved by over 0.8 Å. Where one had, it was 0.037 eV a copy on average over 69 counts (11% of their mean change with coverage), and 0.23 at worst.", "In 54 random cases with no spin in the narrower cells, VASP's r²SCAN+rVV10 gave the changes in a copy's mean energy with coverage within 0.011 eV of this program's on average (2.4% of their mean size), and 0.05 eV at worst."], "search": "At each count the learned potential PET-MAD began 64 to 80 relaxations, of ordered and random arrangements and of changes to the lowest. Another learned potential also ranked the lowest, with short anneals. DFT relaxed up to 7 of each count, and a lower one may exist.", "reaction": "½ O2(g) → O*", "how_to_read": "A further copy's energy is the mean for those added since the row before. Structures have z from the clean slab's highest atom. Only the last listed copy vibrates, with everything else still, and it needn't be a typical one.", "clean_face_in_rev-vdW-DF2": {"sides_Å": [[10.36, 0.0], [-3.45, 9.76]], "repeats_of_its_smallest_cell": 8, "work_function_eV": 5.05, "highest_atoms_Å": "Al 6.90 6.10 -2.19; Al 1.73 6.10 -2.19; Al 5.18 3.66 -2.19; Al 8.63 1.22 -2.19; Al 0.00 3.66 -2.19; Al 3.45 1.22 -2.19; Al 3.45 8.54 -2.19; Al -1.73 8.54 -2.19; Rh 4.32 6.10 -2.25; Rh -0.86 6.10 -2.25; Rh 2.59 3.66 -2.25; Rh 6.04 1.22 -2.25; Rh 7.77 3.66 -2.25; Rh 0.86 1.22 -2.25; Rh 0.86 8.54 -2.25; Rh 6.04 8.54 -2.25; Al 5.18 7.32 0.00; Al 0.00 7.32 0.00; Al 3.45 4.88 0.00; Al 6.91 2.44 0.00; Al -1.72 4.88 0.00; Al 1.73 2.44 0.00; Al 5.18 0.00 0.00; Al 0.00 0.00 0.00; Rh 6.04 4.88 -0.18; Rh 0.87 4.88 -0.19; Rh 4.32 2.44 -0.19; Rh 7.77 0.00 -0.19; Rh -0.86 2.44 -0.18; Rh 2.59 0.00 -0.19; Rh 2.59 7.32 -0.19; Rh -2.59 7.32 -0.19"}, "layers": [{"copies": 1, "per_nm²": 1.0, "each_further_copy_eV": {"rev-vdW-DF2": -2.99, "r²SCAN+rVV10": -3.08, "optB88-vdW": -3.11, "RPBE": -2.49, "range": "0.62 eV, 21% of their mean size (0.12 eV without RPBE)", "signs": "agree"}, "in_rev-vdW-DF2": {"copies_by_their_bonds": {"O to 2 Al and 1 Rh": 1}, "bonds_to_the_slab_Å": {"O–Al": "1.81", "O–Rh": "2.26"}, "mean_bader_charge_e": -1.49, "work_function_eV": 5.09, "largest_move_of_a_slab_atom_Å": 0.15, "the_last_copy's_wavenumbers_cm-1": "182 444 520", "structure_Å": "O 1.16 1.01 1.04"}}, {"copies": 4, "per_nm²": 4.0, "each_further_copy_eV": {"rev-vdW-DF2": -3.25, "r²SCAN+rVV10": -3.35, "optB88-vdW": -3.39, "RPBE": -2.7, "range": "0.69 eV, 22% of their mean size (0.14 eV without RPBE)", "signs": "agree"}, "mean_of_all_copies_eV": {"rev-vdW-DF2": -3.18, "r²SCAN+rVV10": -3.28, "optB88-vdW": -3.32, "RPBE": -2.65}, "in_rev-vdW-DF2": {"copies_by_their_bonds": {"O to 2 Al and 1 Rh": 4}, "bonds_to_the_slab_Å": {"O–Al": "1.79", "O–Rh": "2.18"}, "to_the_nearest_other_copy_Å": "2.99", "mean_bader_charge_e": -1.5, "work_function_eV": 5.43, "largest_move_of_a_slab_atom_Å": 0.32, "the_last_copy's_wavenumbers_cm-1": "269 434 597", "structure_Å": "O 1.27 0.93 1.08; O 6.45 8.26 1.08; O 4.73 5.81 1.08; O 3.00 3.37 1.08"}}, {"copies": 6, "per_nm²": 5.9, "each_further_copy_eV": {"rev-vdW-DF2": -2.94, "r²SCAN+rVV10": -3.04, "optB88-vdW": -3.06, "RPBE": -2.48, "range": "0.58 eV, 20% of their mean size (0.12 eV without RPBE)", "signs": "agree"}, "mean_of_all_copies_eV": {"rev-vdW-DF2": -3.1, "r²SCAN+rVV10": -3.2, "optB88-vdW": -3.23, "RPBE": -2.59}, "in_rev-vdW-DF2": {"copies_by_their_bonds": {"O to 2 Al and 1 Rh": 6}, "bonds_to_the_slab_Å": {"O–Al": "1.78 to 1.80", "O–Rh": "2.19 to 2.28"}, "to_the_nearest_other_copy_Å": "3.02 to 3.08", "mean_bader_charge_e": -1.47, "work_function_eV": 5.78, "largest_move_of_a_slab_atom_Å": 0.42, "the_last_copy's_wavenumbers_cm-1": "279 454 582", "structure_Å": "O -0.60 5.86 1.09; O 4.61 5.91 1.07; O 2.87 3.44 1.07; O 4.63 -1.39 1.09; O 0.37 1.59 1.15; O 5.54 8.88 1.15"}}, {"copies": 8, "per_nm²": 7.9, "each_further_copy_eV": {"rev-vdW-DF2": -2.95, "r²SCAN+rVV10": -3.08, "optB88-vdW": -3.06, "RPBE": -2.41, "range": "0.67 eV, 23% of their mean size (0.13 eV without RPBE)", "signs": "agree"}, "mean_of_all_copies_eV": {"rev-vdW-DF2": -3.06, "r²SCAN+rVV10": -3.17, "optB88-vdW": -3.19, "RPBE": -2.55}, "in_rev-vdW-DF2": {"copies_by_their_bonds": {"O to 2 Al and 1 Rh": 8}, "bonds_to_the_slab_Å": {"O–Al": "1.79", "O–Rh": "2.19 to 2.20"}, "to_the_nearest_other_copy_Å": "2.99", "mean_bader_charge_e": -1.45, "work_function_eV": 6.12, "largest_move_of_a_slab_atom_Å": 0.27, "the_last_copy's_wavenumbers_cm-1": "236 455 606", "structure_Å": "O 8.10 3.43 1.10; O 1.19 8.31 1.10; O 6.37 0.99 1.10; O -0.53 5.87 1.10; O 4.65 5.87 1.10; O 1.19 0.99 1.10; O 2.92 3.43 1.10; O 6.37 8.31 1.10"}}, {"copies": 9, "per_nm²": 8.9, "mean_of_all_copies_eV": {"rev-vdW-DF2": -3.02, "r²SCAN+rVV10": -3.14, "optB88-vdW": -3.18, "RPBE": -2.53}, "in_rev-vdW-DF2": {"copies_by_their_bonds": {"O to 2 Al and 1 Rh": 8, "O to 2 Al": 1}, "bonds_to_the_slab_Å": {"O–Al": "1.75 to 1.80", "O–Rh": "2.20 to 2.37"}, "to_the_nearest_other_copy_Å": "2.99 to 3.05", "mean_bader_charge_e": -1.48, "work_function_eV": 5.78, "largest_move_of_a_slab_atom_Å": 1.28, "the_last_copy_is_bonded": "O to 2 Al and 1 Rh", "the_last_copy's_wavenumbers_cm-1": "300 392 654", "structure_Å": "O -0.71 6.03 1.04; O 0.48 8.82 1.21; O 5.66 1.49 1.19; O 7.98 3.47 1.08; O 2.37 3.85 1.08; O 4.68 5.84 1.18; O 3.46 8.56 1.81; O 0.72 1.29 1.04; O 6.44 8.26 1.22"}}, {"copies": 10, "per_nm²": 9.9, "mean_of_all_copies_eV": {"rev-vdW-DF2": -2.98, "r²SCAN+rVV10": -3.1, "optB88-vdW": -3.16, "RPBE": -2.49}, "in_rev-vdW-DF2": {"copies_by_their_bonds": {"O to 2 Al": 4, "O to 2 Al and 1 Rh": 4, "O to 2 Al and 2 Rh": 2}, "bonds_to_the_slab_Å": {"O–Al": "1.74 to 1.80", "O–Rh": "2.26 to 2.32"}, "to_the_nearest_other_copy_Å": "2.88 to 3.03", "mean_bader_charge_e": -1.5, "work_function_eV": 5.71, "largest_move_of_a_slab_atom_Å": 1.41, "the_last_copy_is_bonded": "O to 2 Al and 1 Rh", "the_last_copy's_wavenumbers_cm-1": "276 412 643", "structure_Å": "O 2.59 3.66 0.92; O 6.04 8.54 0.92; O 7.77 3.66 0.92; O 5.69 1.48 1.22; O 0.86 8.54 0.92; O -1.73 8.54 2.18; O -0.51 5.84 1.22; O 0.51 1.48 1.22; O 3.45 8.55 2.18; O 4.67 5.84 1.22"}}, {"copies": 12, "per_nm²": 11.9, "mean_of_all_copies_eV": {"rev-vdW-DF2": -2.83, "r²SCAN+rVV10": -2.94, "optB88-vdW": -3.0, "RPBE": -2.31}, "in_rev-vdW-DF2": {"copies_by_their_bonds": {"O to 2 Al and 1 Rh": 8, "O to 2 Al": 2, "O to 1 Al and 2 Rh": 1, "O to 2 Al and 2 Rh": 1}, "bonds_to_the_slab_Å": {"O–Al": "1.73 to 1.89", "O–Rh": "2.01 to 2.31"}, "to_the_nearest_other_copy_Å": "2.72 to 2.95", "mean_bader_charge_e": -1.48, "work_function_eV": 5.26, "largest_move_of_a_slab_atom_Å": 1.43, "the_last_copy_is_bonded": "O to 2 Al and 1 Rh", "the_last_copy's_wavenumbers_cm-1": "295 368 686", "structure_Å": "O 3.49 8.48 1.89; O 7.54 3.85 1.25; O 0.48 8.75 1.24; O 3.15 3.12 1.49; O 5.02 5.75 1.49; O 1.16 1.00 1.16; O 6.34 8.34 1.16; O 2.40 5.63 0.75; O 0.07 3.65 1.89; O -1.19 6.39 1.24; O 8.64 1.21 0.64; O 5.79 1.37 1.25"}}, {"copies": 14, "per_nm²": 13.8, "mean_of_all_copies_eV": {"rev-vdW-DF2": -2.57, "r²SCAN+rVV10": -2.68, "optB88-vdW": -2.73, "RPBE": -2.03}, "in_rev-vdW-DF2": {"copies_by_their_bonds": {"O to 2 Al and 1 Rh": 6, "O to 1 Al and 2 Rh": 5, "O to 2 Al": 2, "O to 2 Al and 2 Rh": 1}, "bonds_to_the_slab_Å": {"O–Al": "1.70 to 1.98", "O–Rh": "1.97 to 2.38"}, "to_the_nearest_other_copy_Å": "2.62 to 2.86", "copies_under_a_slab_atom": 1, "mean_bader_charge_e": -1.38, "work_function_eV": 5.75, "largest_move_of_a_slab_atom_Å": 1.49, "the_last_copy_is_bonded": "O to 1 Al and 2 Rh", "the_last_copy's_wavenumbers_cm-1": "324 462 728", "structure_Å": "O 7.83 5.45 0.57; O 4.18 0.70 0.62; O 3.28 3.10 1.68; O 7.05 7.86 1.89; O 5.30 5.38 1.89; O 1.62 0.76 1.68; O 4.31 7.94 0.86; O 0.46 3.34 0.67; O 1.38 8.04 1.69; O 8.31 3.05 1.50; O -0.10 5.79 1.50; O 6.69 0.91 1.68; O 9.35 0.51 0.84; O 2.64 5.66 0.84"}}, {"copies": 16, "per_nm²": 15.8, "mean_of_all_copies_eV": {"rev-vdW-DF2": -2.55, "r²SCAN+rVV10": -2.66, "optB88-vdW": -2.71, "RPBE": -2.0}, "in_rev-vdW-DF2": {"copies_by_their_bonds": {"O to 2 Al and 1 Rh": 8, "O to 2 Al and 2 Rh": 4, "O to 2 Al and 3 Rh": 2, "O to 2 Al": 2}, "bonds_to_the_slab_Å": {"O–Al": "1.73 to 1.95", "O–Rh": "2.03 to 2.33"}, "to_the_nearest_other_copy_Å": "2.43 to 2.64", "copies_under_a_slab_atom": 4, "mean_bader_charge_e": -1.43, "work_function_eV": 5.63, "largest_move_of_a_slab_atom_Å": 1.61, "the_last_copy_is_bonded": "O to 2 Al and 2 Rh", "the_last_copy's_wavenumbers_cm-1": "295 492 573", "structure_Å": "O 5.19 2.61 1.62; O 3.47 7.49 1.62; O 7.72 3.54 0.09; O 9.45 -1.35 0.09; O 6.41 8.14 2.52; O 8.13 3.26 2.52; O 2.71 3.94 0.96; O 0.98 8.82 0.95; O 2.97 1.19 1.63; O 1.25 6.07 1.63; O 0.36 1.10 1.17; O -1.37 5.98 1.17; O 6.68 0.75 1.13; O 4.96 5.63 1.13; O 0.19 3.54 0.79; O -1.54 8.43 0.79"}}], "denser_layers": "With 17 copies PET-MAD's relaxations left no such layer: two copies came within bonding distance (21 starts); one of the slab's atoms left its site (11 starts). DFT didn't try that count. So the last row is where the search ended, and a real layer may saturate before or after it.", "unevenness": "In rev-vdW-DF2 these counts lie above patches of a thinner and a denser layer: 14 (1.31 eV a cell). Either the copies gather into islands, or the denser layer rebuilds the face, or the cell or the search missed a lower arrangement.", "lower_structures": ["In rev-vdW-DF2, with 14 in the cell, a start in which one of the slab's atoms left its site ended 1.25 eV a cell lower, so that layer is at best metastable.", "In rev-vdW-DF2, with 16 in the cell, a start in which one of the slab's atoms left its site ended 0.37 eV a cell lower, so that layer is at best metastable."], "whether_the_methods_agree_on_further_copies": {"margin_eV": 0.05, "on_each_member's_sign": {"agree": 4, "disagree": 0}, "on_each_pair's_order": {"agree": 3, "disagree": 0, "too_close_to_tell": 3}}, "doubts": ["Some of these results are doubtful; see the notes after them."], "notes_on_the_results": {"doubts": ["With 9, 10, 12, 14, 16 in the cell, atoms of the slab move by up to 1.6 Å, which the listed structures don't show. So those energies include a lifting of atoms or a rebuilding of the face, which wasn't searched for itself. They can lie several eV a cell above the lowest, so no further copy's energy is listed between such a row and the next."]}, "run_times": ["a search for a fragment's layers with the learned potential PET-MAD (82 atoms): 1,553 s on 16 vCPUs (AMD EPYC).", "anneals by molecular dynamics, and relaxations with a learned potential, and not DFT, 9 runs (65 to 80 atoms): 100 to 126 s each on one shared H100.", "relaxations with a learned potential, and not DFT, 9 runs (65 to 80 atoms): 1 to 3 s each on one shared H100.", "rev-vdW-DF2 relaxation of a slab in our DFT code, 35 runs (64 to 80 atoms): 21 to 120 s each on 16 vCPUs (AMD EPYC).", "rev-vdW-DF2 single point on a slab in our DFT code, with a search for lower electronic states, 11 runs (64 to 80 atoms): 12 to 287 s each on 16 vCPUs (AMD EPYC).", "r²SCAN+rVV10 single point on a slab in our DFT code, with a search for lower electronic states, 10 runs (64 to 80 atoms): 55 to 158 s each on 16 vCPUs (AMD EPYC).", "optB88-vdW single point on a slab in our DFT code, with a search for lower electronic states, 10 runs (64 to 80 atoms): 19 to 40 s each on 16 vCPUs (AMD EPYC).", "RPBE single point on a slab in our DFT code, with a search for lower electronic states, 10 runs (64 to 80 atoms): 15 to 38 s each on 16 vCPUs (AMD EPYC).", "rev-vdW-DF2 force constants of an adsorbate by finite differences in our DFT code, 9 runs (65 to 80 atoms): 54 to 97 s each on 16 vCPUs (AMD EPYC)."]}